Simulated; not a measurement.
{"formula": "Sc3VFe8", "space_group": "R3m", "property": "electric field gradients and quadrupole couplings", "method": {"name": "r²SCAN", "program": "dft", "known_error": "In our tests on 74 crystals, none a known magnet or with a U, 83 quadrupole couplings lay typically 10% from the measured ones, but small ones can be far off, and in four salts with nearly degenerate d orbitals Fe's Mössbauer splittings were mostly 1.6 to 3 times too large."}, "notes": ["The gradients are for atoms at rest. Vzz is the tensor's principal value of largest size. A coupling is the size of eQVzz/h, for the isotope's tabulated quadrupole moment Q (Stone, IAEA, INDC(NDS)-0833, 2021). A site's number counts its element's sites in the structure's order.", "The gradients are those of the magnetic state, whose order, uneven filling of the orbitals or slight distortion can give a site a gradient or an asymmetry that the structure's symmetry forbids. Where it makes a site's atoms differ, the largest is given. An NQR line leaves out the hyperfine field of that order, which would split it.", "The remaining notes are on the crystal's structure and ground state.", "r²SCAN puts the magnetic metals Cr, Fe and Co too low in energy beside many of their compounds, so one that has been made can seem unstable, most of all where that element is among its competing phases.", "r²SCAN can give a metal moments that are too large, or that the real one lacks, and can choose the wrong order."], "caution": "Some of these results are doubtful; see the notes after them.", "values": {"sites": {"Sc1": {"Vzz_1e21_V_per_m2": 0.02}, "Sc2": {"Vzz_1e21_V_per_m2": 0.07, "asymmetry": 0.0, "isotope": "45Sc", "quadrupole_coupling_size_MHz": 0.378, "highest_NQR_line_MHz": 0.081}, "Sc3": {"Vzz_1e21_V_per_m2": -0.11, "asymmetry": 0.0, "isotope": "45Sc", "quadrupole_coupling_size_MHz": 0.571, "highest_NQR_line_MHz": 0.122}, "V": {"Vzz_1e21_V_per_m2": -0.43, "asymmetry": 0.0, "Vzz_axis": "along c (towards a neighbouring Sc)", "isotope": "51V", "quadrupole_coupling_size_MHz": 0.543, "highest_NQR_line_MHz": 0.116}, "Fe1": {"Vzz_1e21_V_per_m2": -8.96, "asymmetry": 0.0}, "Fe2": {"Vzz_1e21_V_per_m2": -6.45, "asymmetry": 0.0}, "Fe3": {"Vzz_1e21_V_per_m2": -7.89, "asymmetry": 0.08}, "Fe4": {"Vzz_1e21_V_per_m2": -7.14, "asymmetry": 0.15}}}, "structure": {"cell": {"a": 4.942, "c": 24.196}, "sites": [["Sc", "3a", 0, 0, 0], ["Sc", "3a", 0, 0, 0.1256], ["Sc", "3a", 0, 0, 0.5019], ["V", "3a", 0, 0, 0.6264], ["Fe", "3a", 0, 0, 0.3134], ["Fe", "3a", 0, 0, 0.8136], ["Fe", "9b", 0.1664, 0.8336, 0.8977], ["Fe", "9b", 0.1667, 0.8333, 0.3956]], "relaxed_in": "r²SCAN", "starting_structure": "a calculated one from the Alexandria database"}, "ground_state": {"method": "r²SCAN", "program": "dft", "energy_above_hull_meV_per_atom": 4, "magnetic_order": "ferrimagnetic"}, "notes_on_the_results": {"notes": ["By Löwdin's projections, V's d orbitals hold 3.81 electrons, and dxy + dx²−y² − (dxz + dyz)/2 − dz² is −0.02, with z along the axis of Vzz. These counts move charge from anions to cations, so they compare only between sites with like neighbours, and to about 0.03 electron. A positive imbalance makes Vzz more positive, but uneven p orbitals, which aren't counted, often outweigh it.", "At Sc1, Sc2, Sc3, Fe1, Fe2, Fe3 and Fe4, a coarser mesh of k-points may change the gradient by up to a quarter, or by 0.04 × 10²¹ V/m² where it is small.", "At Sc1 the asymmetry comes out as 0.00, and 45Sc's coupling and highest NQR line as 0.132 and 0.028 MHz. Only Vzz is given as a value, and it shows only that the gradient is near zero, since in a metal so small a one may be mostly the k-mesh's noise."]}, "run_times": {"this_property": ["r²SCAN single point with electric field gradients, 2 runs (12 atoms, spin-polarised): 39 s (500 k-points) and 74 s (1,323 k-points) on 16 vCPUs (AMD EPYC).", "r²SCAN single point (12 atoms, 500 k-points, spin-polarised): 46 s on 16 vCPUs (AMD EPYC).", "Together these used 42 vCPU-minutes."]}}